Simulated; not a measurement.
{"material": "amorphous Ge₃₃As₂₃Se₄₄", "family": "selector and phase-change alloys", "design": {"base": "Se", "second": "As", "second_percent": 23, "third": "Ge", "third_percent": 33, "fourth": null, "fourth_percent": 0}, "nominal_atomic_percent": {"As": 23.0, "Ge": 33.0, "Se": 44.0}, "method": "One cell of this glass, which learned potentials quenched from the melt and DFT then relaxed. One cell's values scatter about the glass's. The melts were cooled under a load, which was chosen to bring six trial glasses near their measured densities. So fast a quench leaves more disorder than a real glass has, and the composition may really crystallise or unmix. VASP then calculated the cells in r²SCAN+rVV10 at one k-point, without spin. A cell counts as relaxed if no force is over 0.15 eV/Å. A learned potential proposes how the ions follow a strain or a field, and directions in which it slides are pinned. That can leave one cell's modulus a fifth too high. The moduli are Voigt's averages, an upper bound. Neighbours are counted within 0.4 Å of the sum of their covalent radii but not across four-membered rings, and their means are over the atoms. The mean bond length averages each kind of bond's median. The formation energy is from the elements' crystals and molecules, whose runs had their own cutoff and k-meshes, with no correction. The electrons' responses are plain r²SCAN's. The spectrum is of independent electrons on a finer mesh, with the empty bands raised by HSE06's shift. Tauc's line is fitted where α is 100,000 to 400,000 per cm. The index is at 1550 nm, from that spectrum alone. The index leaves out the defects' absorption, below the Tauc gap or under 0.25 eV in r²SCAN. A nearly gapless cell's index can be a fifth from the others'.", "check_against_measurements": {"summary": "Against measurements on chalcogenide films and glasses, this method's mean error, and its root-mean-square error in a change, were: density 3% low and 4% (32 cases, and 1 with no value); Young's modulus 14% low and 20% (32 cases); index 7% high and 11% (18 cases); dielectric constant κ 4% high and 24% (8 cases, and 2 with no value); Tauc gap 22% low and 29% (27 cases). Over amorphous materials of all sorts, they were 1% high and 2% for 50 bond lengths, and 1% high and 13% for 53 coordination numbers. Between like materials the Tauc gap did no better than predicting no change. There were too few cases to judge dielectric constant κ. No formation energy or thermal conductivity was compared.", "properties": {"density": {"bar": "met", "least_change_taken_as_resolved": "10%"}, "Young's modulus": {"bar": "missed, with an error in a change of 20%, against a bar of 13% and 44% for predicting no change", "least_change_taken_as_resolved": "22%"}, "refractive index": {"bar": "missed, with an error in a change of 11%, against a bar of 3.5% and 22% for predicting no change", "least_change_taken_as_resolved": "13%"}, "mean bond length": {"bar": "missed, with an error in a change of 2.7% among films, against a bar of 2% and 22% for predicting no change", "least_change_taken_as_resolved": "4%"}, "mean coordination number": {"bar": "missed, with an error in a change of 13% (15% among films), against a bar of 10% and 69% for predicting no change", "least_change_taken_as_resolved": "17%"}}, "failed": {"Tauc gap, between like materials": "an error in a change of 29%, against a bar of 9% and 24% for predicting no change"}}, "atoms_in_the_cell": {"As": 22, "Ge": 32, "Se": 43}, "density_g_per_cm3": 4.665, "youngs_modulus_gpa": 28.441, "mean_coordination": 2.866, "mean_bond_length_angstrom": 2.433, "formation_energy_ev_per_atom": -0.103, "static_dielectric_constant": 12.505, "refractive_index": 3.196, "tauc_gap_ev": 1.089, "bulk_modulus_gpa": 21.765, "shear_modulus_gpa": 11.091, "electronic_dielectric_constant": 9.193, "hse06_gap_between_levels_at_gamma_ev": 1.243, "failures": [], "structure_from_the_learned_potential": {"cubic_cell_side_angstrom": 13.773, "positions_angstrom": {"As": [[1.508, 9.646, 6.712], [12.397, 9.134, 0.71], [5.005, 1.036, 12.317], [10.643, 13.489, 3.768], [13.426, 12.543, 0.553], [8.353, 0.839, 7.021], [7.906, 10.955, 6.852], [11.932, 10.197, 2.923], [1.114, 8.916, 0.901], [1.03, 6.686, 1.919], [13.588, 12.008, 2.968], [9.922, 10.017, 5.727], [11.364, 12.073, 5.658], [10.138, 11.7, 2.198], [3.066, 12.961, 10.074], [2.682, 1.88, 11.975], [0.67, 10.057, 11.286], [13.329, 4.151, 12.686], [8.346, 3.314, 6.875], [8.302, 0.016, 4.669], [1.761, 12.19, 12.068], [6.856, 11.76, 4.687]], "Ge": [[6.592, 1.144, 10.227], [7.287, 3.603, 4.621], [10.761, 0.261, 7.065], [1.496, 5.113, 0.067], [9.867, 7.391, 8.379], [3.114, 4.359, 12.08], [10.484, 6.688, 11.853], [2.14, 1.598, 0.581], [2.712, 9.108, 10.233], [10.762, 12.329, 13.445], [1.302, 4.029, 8.471], [4.151, 1.982, 3.797], [3.758, 9.886, 5.805], [11.667, 4.681, 0.614], [2.5, 1.085, 6.358], [8.824, 0.756, 11.509], [5.135, 7.798, 13.724], [5.054, 4.852, 2.124], [12.378, 6.822, 1.609], [8.634, 10.457, 3.653], [7.585, 9.519, 10.449], [1.426, 10.092, 3.074], [12.355, 5.182, 7.426], [4.642, 12.851, 0.095], [10.649, 3.856, 6.121], [10.507, 4.79, 3.838], [5.6, 4.289, 12.366], [0.913, 12.799, 8.934], [6.883, 8.66, 7.069], [6.813, 9.667, 0.449], [11.272, 0.372, 9.477], [4.263, 10.918, 9.537]], "Se": [[9.525, 5.612, 9.811], [13.581, 1.151, 0.726], [6.328, 11.534, 10.601], [0.8, 8.452, 4.733], [1.742, 2.217, 4.496], [4.774, 11.467, 7.283], [8.236, 5.208, 3.194], [11.615, 3.219, 2.475], [7.834, 8.632, 2.372], [5.19, 7.999, 5.576], [10.118, 2.313, 10.154], [3.628, 10.846, 3.608], [2.459, 3.672, 1.793], [9.906, 12.535, 10.554], [13.4, 10.806, 9.292], [6.503, 3.602, 10.297], [2.696, 5.348, 9.938], [4.22, 7.206, 2.048], [9.712, 4.71, 13.123], [12.996, 6.387, 11.895], [9.669, 9.606, 9.263], [3.542, 10.937, 13.073], [13.508, 0.6, 10.301], [8.529, 7.04, 6.427], [2.867, 2.28, 8.364], [9.816, 0.805, 13.696], [6.81, 6.196, 13.118], [12.874, 3.809, 9.297], [11.502, 6.917, 3.848], [2.129, 7.854, 8.271], [0.759, 5.092, 6.408], [6.724, 12.07, 0.902], [5.033, 4.413, 4.709], [8.546, 9.281, 12.622], [5.976, 2.486, 0.159], [6.172, 8.008, 9.298], [3.44, 7.568, 11.976], [12.024, 1.931, 5.928], [12.127, 7.519, 7.724], [7.332, 1.583, 3.219], [0.9, 13.083, 6.6], [3.216, 13.646, 1.834], [4.706, 0.568, 5.734]]}}, "structure_relaxed_by_dft": {"cubic_cell_side_angstrom": 13.791, "positions_angstrom": {"As": [[1.527, 9.733, 6.74], [12.393, 9.148, 0.713], [5.043, 1.042, 12.371], [10.67, 13.475, 3.817], [13.415, 12.583, 0.59], [8.336, 0.835, 7.087], [7.922, 10.968, 6.878], [11.935, 10.203, 2.945], [1.102, 8.961, 0.868], [1.08, 6.737, 1.914], [13.585, 12.029, 2.995], [9.914, 9.983, 5.711], [11.363, 12.024, 5.711], [10.13, 11.724, 2.217], [3.064, 12.978, 10.111], [2.742, 1.922, 12.023], [0.7, 10.062, 11.341], [13.446, 4.16, 12.709], [8.333, 3.31, 6.887], [8.331, 13.786, 4.725], [1.734, 12.229, 12.105], [6.854, 11.789, 4.708]], "Ge": [[6.587, 1.099, 10.288], [7.247, 3.562, 4.628], [10.752, 0.197, 7.146], [1.577, 5.177, 0.054], [9.855, 7.381, 8.323], [3.194, 4.383, 12.081], [10.554, 6.721, 11.838], [2.166, 1.667, 0.614], [2.742, 9.137, 10.248], [10.837, 12.417, 13.526], [1.27, 4.016, 8.49], [4.146, 1.981, 3.761], [3.76, 9.924, 5.782], [11.734, 4.668, 0.592], [2.464, 1.048, 6.322], [8.808, 0.72, 11.592], [5.144, 7.854, 13.716], [5.023, 4.893, 2.124], [12.43, 6.814, 1.579], [8.605, 10.451, 3.639], [7.631, 9.527, 10.451], [1.418, 10.143, 3.061], [12.344, 5.177, 7.406], [4.672, 12.885, 0.123], [10.648, 3.811, 6.109], [10.509, 4.744, 3.822], [5.666, 4.326, 12.375], [0.913, 12.8, 8.962], [6.873, 8.676, 7.106], [6.827, 9.717, 0.419], [11.276, 0.333, 9.54], [4.294, 10.942, 9.55]], "Se": [[9.57, 5.627, 9.785], [13.624, 1.178, 0.753], [6.39, 11.556, 10.568], [0.68, 8.588, 4.785], [1.7, 2.116, 4.426], [4.726, 11.544, 7.268], [8.238, 5.137, 3.193], [11.619, 3.177, 2.46], [7.821, 8.622, 2.328], [5.178, 8.025, 5.604], [10.036, 2.254, 10.117], [3.648, 10.84, 3.57], [2.465, 3.758, 1.84], [9.933, 12.514, 10.674], [13.442, 10.794, 9.318], [6.556, 3.564, 10.319], [2.765, 5.317, 9.907], [4.221, 7.269, 2.026], [9.79, 4.709, 13.078], [13.095, 6.417, 11.942], [9.674, 9.602, 9.187], [3.551, 10.973, 13.128], [13.521, 0.586, 10.328], [8.465, 7.021, 6.413], [2.864, 2.299, 8.298], [9.858, 0.86, 13.757], [6.853, 6.269, 13.124], [12.851, 3.86, 9.318], [11.498, 6.887, 3.801], [2.144, 7.883, 8.272], [0.748, 5.089, 6.425], [6.771, 12.109, 0.896], [5.005, 4.45, 4.696], [8.589, 9.272, 12.621], [6.006, 2.532, 0.173], [6.186, 7.998, 9.346], [3.44, 7.584, 12.001], [12.019, 1.859, 5.976], [12.112, 7.518, 7.631], [7.264, 1.508, 3.279], [0.844, 13.094, 6.625], [3.221, 13.697, 1.837], [4.699, 0.573, 5.722]]}}, "run_times": ["melt and quench on a learned NEP in LAMMPS, and an anneal on PET-MAD-S 1.6, 6 runs (97 to 103 atoms): 1,132 to 1,187 s each on 4 vCPUs (AMD EPYC).", "r²SCAN+rVV10 relaxation in VASP, 6 runs (97 to 103 atoms): 384 to 1,350 s each on 16 vCPUs (AMD EPYC).", "r²SCAN response to a field in VASP, 4 runs (97 to 103 atoms): 1,810 to 2,389 s each on 16 vCPUs (AMD EPYC).", "r²SCAN+rVV10 force constants in VASP, 4 runs (97 to 103 atoms): 496 to 1,154 s each on 16 vCPUs (AMD EPYC, Intel Xeon).", "r²SCAN+rVV10 elastic constants in VASP, 6 runs (97 to 103 atoms): 771 to 1,140 s each on 16 vCPUs (AMD EPYC, Intel Xeon).", "HSE06 levels in VASP, 4 runs (97 to 103 atoms): 113 to 344 s each on 16 vCPUs (AMD EPYC, Intel Xeon).", "r²SCAN optical spectrum in VASP, 4 runs (97 to 103 atoms): 422 to 561 s each on 16 vCPUs (AMD EPYC, Intel Xeon)."]}